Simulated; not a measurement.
{"formula": "Sr3In3Ga", "space_group": "C2/m", "property": "electric field gradients and quadrupole couplings", "method": {"name": "r²SCAN", "program": "dft", "known_error": "In our tests on 74 crystals, 83 quadrupole couplings of various elements lay typically 10% from the measured ones, and within 25% four times in five, though small ones can be far off."}, "notes": ["The gradients are for atoms at rest. Vzz is the tensor's principal value of largest size. A coupling is the size of eQVzz/h, for the isotope's tabulated quadrupole moment Q (Stone, IAEA, INDC(NDS)-0833, 2021). A site's number counts its element's sites in the structure's order.", "Spin–orbit coupling is left out, which can move the gradients at and beside In. In our tests it moved some heavy elements' by next to nothing, and Bi's in Bi₂Se₃ by over half."], "caution": "Some of these results are doubtful; see the notes after them.", "structure": {"cell": {"a": 12.361, "b": 4.585, "c": 16.688, "beta": 108.5}, "sites": [["Sr", "4i", 0.019, 0, 0.3868], ["Sr", "4i", 0.1104, 0, 0.9215], ["Sr", "4i", 0.2411, 0, 0.2365], ["In", "4i", 0.335, 0, 0.4626], ["In", "4i", 0.3934, 0, 0.9217], ["In", "4i", 0.4717, 0, 0.7652], ["Ga", "4i", 0.2784, 0, 0.6171]], "relaxed_in": "r²SCAN", "starting_structure": "a calculated one from the Alexandria database"}, "values": {"sites": {"Sr1": {"Vzz_1e21_V_per_m2": 2.03, "asymmetry": 0.34, "isotope": "87Sr", "quadrupole_coupling_size_MHz": 15.0, "highest_NQR_line_MHz": 2.48}, "Sr2": {"Vzz_1e21_V_per_m2": 2.61, "asymmetry": 0.57, "isotope": "87Sr", "quadrupole_coupling_size_MHz": 19.3, "highest_NQR_line_MHz": 3.12}, "Sr3": {"Vzz_1e21_V_per_m2": 1.35, "asymmetry": 0.48, "isotope": "87Sr", "quadrupole_coupling_size_MHz": 9.97, "highest_NQR_line_MHz": 1.63}, "In1": {"Vzz_1e21_V_per_m2": 10.1, "asymmetry": 0.62, "isotope": "115In", "quadrupole_coupling_size_MHz": 188, "highest_NQR_line_MHz": 30.4}, "In2": {"Vzz_1e21_V_per_m2": 10.2, "asymmetry": 0.57, "isotope": "115In", "quadrupole_coupling_size_MHz": 191, "highest_NQR_line_MHz": 31.0}, "In3": {"Vzz_1e21_V_per_m2": -6.71, "asymmetry": 0.81, "isotope": "115In", "quadrupole_coupling_size_MHz": 125, "highest_NQR_line_MHz": 19.7}, "Ga": {"Vzz_1e21_V_per_m2": 1.9, "asymmetry": 0.85, "Vzz_axis": "along a", "isotope": "69Ga", "quadrupole_coupling_size_MHz": 7.87, "highest_NQR_line_MHz": 4.38}}}, "ground_state": {"method": "r²SCAN", "program": "dft", "energy_above_hull_meV_per_atom": 29, "magnetic_order": "none"}, "notes_on_the_results": {"notes": ["By Löwdin's projections, Ga's p orbital along the axis of Vzz holds 0.78 electrons, and the two across it 0.77 each on average. These counts move charge from anions to cations, so they compare only between sites with like neighbours, and to about 0.03 electron. In our tests an imbalance of under 0.2 electron followed the gradient poorly.", "At Sr1, Sr2, Sr3, In1, In2 and In3, a coarser mesh of k-points may change the gradient by up to a quarter, or by 0.04 × 10²¹ V/m² where it is small.", "Where the asymmetry is near 1, Vzz's sign and axis say little."]}, "run_times": {"this_property": ["r²SCAN single point with electric field gradients, 2 runs (14 atoms): 18 s (225 k-points) and 29 s (432 k-points) on 16 vCPUs (AMD EPYC).", "r²SCAN single point (14 atoms, 225 k-points): 31 s on 16 vCPUs (AMD EPYC).", "Together these used 21 vCPU-minutes."]}}